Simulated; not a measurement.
{"series": "Core levels of the products of the adsorption of SiHx on bare Mo(110)", "what_changes": "the number of H", "about": "These values are gathered from the members' own records, and the series may have further members that aren't given here. A pair of members is compared in the methods that have both. The methods disagree on it if two put it in opposite orders, each by more than any stated margin, and it's otherwise too close to tell if one is within that margin. Signs are counted likewise. A percentage is null where the mean size is within the margin. Agreement between methods doesn't show that they're right.", "quantities": [{"quantity": "Si 2p3/2 binding energy from the Fermi level, in eV", "methods_and_checks": ["Plane-wave PAW DFT in VASP 6.6.1, as the difference of total energies with and without a core hole, corrected on a surface for the hole's periodic images. Each functional takes the same structure, which r²SCAN+rVV10 in our DFT code relaxed, mostly from a learned potential's proposal. Each element's binding energies are tied to one measured line, so the functionals' agreement on their size shows little, and it's their changes between members that test them. The runs have a frozen core, and on our test molecules r²SCAN's 2p shifts of Al, Si, P and S were on average 6 to 7% larger than all-electron PySCF's, by up to 0.6 eV, and some metals' were off by as large a share or more. A small shift whose initial- and final-state parts nearly cancel can be off by a larger one. A member with unlike atoms of an element gives the sort that its note names. Unless the quantity names an element, that atom can be of another element from one member to the next, as the one that binds comes first. Outside metals each face has its own zero, its vacuum level, so a change of binding energy between faces includes that of their potentials, and spectra wouldn't show it as it stands. Members can differ in their site and coverage, and their own records have the known errors."], "members": [{"member": "SiH2", "note": "2p3/2 of Si in SiH, bonded to H, and to 4 Mo of the surface; its sort is unchecked against measurements", "r²SCAN": 98.63, "RPBE": 98.74, "PBEsol": 98.86}, {"member": "SiH3", "note": "2p3/2 of Si in SiH, bonded to H, and to 4 Mo of the surface; its sort is unchecked against measurements", "r²SCAN": 98.54, "RPBE": 98.66, "PBEsol": 98.78}, {"member": "SiH4", "note": "2p3/2 of Si in SiH, bonded to H, and to 4 Mo of the surface; its sort is unchecked against measurements", "r²SCAN": 98.9, "RPBE": 98.99, "PBEsol": 99.1}], "agreement": {"margin": 0.1, "all methods": {"on_each_member's_sign": {"agree": 3, "disagree": 0}, "on_each_pair's_order": {"agree": 2, "disagree": 0, "too_close_to_tell": 1}}, "RPBE against r²SCAN": {"on_each_member's_sign": {"agree": 3, "disagree": 0}, "on_each_pair's_order": {"agree": 2, "disagree": 0, "too_close_to_tell": 1}, "mean_difference": 0.107, "mean_absolute_difference_as_percent_of_the_mean_size": 0.1, "mean_absolute_difference_in_changes_between_members_as_percent_of_their_mean_size": 8.3}, "PBEsol against r²SCAN": {"on_each_member's_sign": {"agree": 3, "disagree": 0}, "on_each_pair's_order": {"agree": 2, "disagree": 0, "too_close_to_tell": 1}, "mean_difference": 0.223, "mean_absolute_difference_as_percent_of_the_mean_size": 0.2, "mean_absolute_difference_in_changes_between_members_as_percent_of_their_mean_size": 11.1}}}, {"quantity": "shift of the named atom's line from the free molecule's, in eV", "methods_and_checks": ["Plane-wave PAW DFT in VASP 6.6.1, as the difference of total energies with and without a core hole, corrected on a surface for the hole's periodic images. Each functional takes the same structure, which r²SCAN+rVV10 in our DFT code relaxed, mostly from a learned potential's proposal. Each element's binding energies are tied to one measured line, so the functionals' agreement on their size shows little, and it's their changes between members that test them. The runs have a frozen core, and on our test molecules r²SCAN's 2p shifts of Al, Si, P and S were on average 6 to 7% larger than all-electron PySCF's, by up to 0.6 eV, and some metals' were off by as large a share or more. A small shift whose initial- and final-state parts nearly cancel can be off by a larger one. A member with unlike atoms of an element gives the sort that its note names. Unless the quantity names an element, that atom can be of another element from one member to the next, as the one that binds comes first. Outside metals each face has its own zero, its vacuum level, so a change of binding energy between faces includes that of their potentials, and spectra wouldn't show it as it stands. Members can differ in their site and coverage, and their own records have the known errors."], "members": [{"member": "SiH2", "note": "2p3/2 of Si in SiH, bonded to H, and to 4 Mo of the surface; counted from free SiH2's Si bonded to 2 H; its sort is unchecked against measurements", "r²SCAN": -5.02, "RPBE": -5.11, "PBEsol": -4.82}, {"member": "SiH4", "note": "2p3/2 of Si in SiH, bonded to H, and to 4 Mo of the surface; counted from free SiH4's Si bonded to 4 H; its sort is unchecked against measurements", "r²SCAN": -3.56, "RPBE": -3.66, "PBEsol": -3.25}], "agreement": {"margin": 0.1, "all methods": {"on_each_member's_sign": {"agree": 2, "disagree": 0}, "on_each_pair's_order": {"agree": 1, "disagree": 0}}, "RPBE against r²SCAN": {"on_each_member's_sign": {"agree": 2, "disagree": 0}, "on_each_pair's_order": {"agree": 1, "disagree": 0}, "mean_difference": -0.095, "mean_absolute_difference_as_percent_of_the_mean_size": 2.2, "mean_absolute_difference_in_changes_between_members_as_percent_of_their_mean_size": 0.7}, "PBEsol against r²SCAN": {"on_each_member's_sign": {"agree": 2, "disagree": 0}, "on_each_pair's_order": {"agree": 1, "disagree": 0}, "mean_difference": 0.255, "mean_absolute_difference_as_percent_of_the_mean_size": 5.9, "mean_absolute_difference_in_changes_between_members_as_percent_of_their_mean_size": 7.5}}}, {"quantity": "shift from the substrate's own line, of a surface atom that the species has changed, in eV", "methods_and_checks": ["Plane-wave PAW DFT in VASP 6.6.1, as the difference of total energies with and without a core hole, corrected on a surface for the hole's periodic images. Each functional takes the same structure, which r²SCAN+rVV10 in our DFT code relaxed, mostly from a learned potential's proposal. Each element's binding energies are tied to one measured line, so the functionals' agreement on their size shows little, and it's their changes between members that test them. The runs have a frozen core, and on our test molecules r²SCAN's 2p shifts of Al, Si, P and S were on average 6 to 7% larger than all-electron PySCF's, by up to 0.6 eV, and some metals' were off by as large a share or more. A small shift whose initial- and final-state parts nearly cancel can be off by a larger one. A member with unlike atoms of an element gives the sort that its note names. Unless the quantity names an element, that atom can be of another element from one member to the next, as the one that binds comes first. Outside metals each face has its own zero, its vacuum level, so a change of binding energy between faces includes that of their potentials, and spectra wouldn't show it as it stands. Members can differ in their site and coverage, and their own records have the known errors."], "members": [{"member": "SiH2", "note": "3d5/2 of surface Mo bonded to 10 Mo, and to Si of the species; its sort is unchecked against measurements", "r²SCAN": -0.31, "RPBE": -0.31, "PBEsol": -0.32}, {"member": "SiH3", "note": "3d5/2 of surface Mo bonded to 10 Mo, and to Si of the species; its sort is unchecked against measurements", "r²SCAN": -0.28, "RPBE": -0.29, "PBEsol": -0.3}, {"member": "SiH4", "note": "3d5/2 of surface Mo bonded to H and 10 Mo, and to Si of the species; its sort is unchecked against measurements", "r²SCAN": -0.2, "RPBE": -0.21, "PBEsol": -0.23}], "agreement": {"margin": 0.1, "all methods": {"on_each_member's_sign": {"agree": 3, "disagree": 0}, "on_each_pair's_order": {"agree": 0, "disagree": 0, "too_close_to_tell": 3}}, "RPBE against r²SCAN": {"on_each_member's_sign": {"agree": 3, "disagree": 0}, "on_each_pair's_order": {"agree": 0, "disagree": 0, "too_close_to_tell": 3}, "mean_difference": -0.00667, "mean_absolute_difference_as_percent_of_the_mean_size": 2.5, "mean_absolute_difference_in_changes_between_members_as_percent_of_their_mean_size": null}, "PBEsol against r²SCAN": {"on_each_member's_sign": {"agree": 3, "disagree": 0}, "on_each_pair's_order": {"agree": 0, "disagree": 0, "too_close_to_tell": 3}, "mean_difference": -0.02, "mean_absolute_difference_as_percent_of_the_mean_size": 7.6, "mean_absolute_difference_in_changes_between_members_as_percent_of_their_mean_size": null}}}]}